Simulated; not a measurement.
{"formula": "La2UO6", "space_group": "Immm", "property": "band gap", "method": {"name": "HSE06, without phonons or spin–orbit coupling, but for the values that name the coupling", "program": "dft", "known_error": "In our three tests on gaps that end in an empty f level, HSE06 without spin–orbit coupling lay 0 to 1.1 eV above the measured optical gap."}, "notes": ["HSE06's band edges were sought on its k-mesh, at points where the ground state's bands lie at or near their edges, and where its own levels pointed to a narrower gap. So a place that symmetry doesn't fix is usually taken from those bands, and is only rough.", "The change that spin–orbit coupling makes to the gap is from HSE06 made self-consistent with it.", "Coordinates of k are in the reciprocal axes of the conventional cell."], "structure": {"cell": {"a": 3.962, "b": 5.585, "c": 11.501}, "sites": [["La", "4i", 0, 0, 0.3363], ["U", "2a", 0, 0, 0], ["O", "4h", 0, 0.2793, 0.5], ["O", "8l", 0, 0.2321, 0.1486]], "relaxed_in": "r²SCAN", "starting_structure": "a calculated one from the Materials Project"}, "values": {"band_gap_eV": 3.25, "gap_type": "indirect", "valence_top_at": "near k = (0, 0, 0.46)", "conduction_bottom_at": "zone-boundary point k = (0.5, 0, 0.5)", "least_direct_gap_eV": 3.35, "least_direct_gap_at": "near k = (0.45, 0.51, 0)", "band_gap_with_spin_orbit_eV": 3.09, "least_direct_gap_with_spin_orbit_eV": 3.17}, "ground_state": {"method": "r²SCAN", "program": "dft", "energy_above_hull_meV_per_atom": 0, "band_gap_eV": 2.03, "band_gap_with_spin_orbit_eV": 1.92, "magnetic_order": "none"}, "run_times": {"this_property": ["HSE06 single point with band energies, 2 runs (9 atoms): 22 s (36 k-points, bands at 4 k-points) and 71 s (72 k-points, bands at 8 k-points) on 16 vCPUs (AMD EPYC).", "HSE06+SOC single point with band energies (9 atoms, 36 k-points, bands at 4 k-points): 2.3 min on 16 vCPUs (AMD EPYC).", "Together these used 62 vCPU-minutes."]}}